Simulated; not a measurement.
{"formula": "Rb3AgF7", "space_group": "P4/mbm", "property": "band gap", "method": {"name": "HSE06, without phonons or spin–orbit coupling", "program": "dft", "known_error": "We have no test on such magnets, and in our tests on 44 magnetic insulators of 3d metals HSE06 missed the measured gap by 0.7 eV on average."}, "notes": ["Whether the gap is direct is judged in the zone of the magnetic cell, which is twice as large as the crystal's primitive cell and folds its bands.", "The remaining notes are on the crystal's structure and ground state.", "r²SCAN can choose the wrong magnetic order, or give one to a crystal that really has none."], "structure": {"cell": {"a": 8.029, "c": 6.143}, "sites": [["Rb", "2a", 0, 0, 0], ["Rb", "4h", 0.1823, 0.6823, 0.5], ["Ag", "2d", 0, 0.5, 0], ["F", "2b", 0, 0, 0.5], ["F", "4g", 0.1672, 0.6672, 0], ["F", "8k", 0.3779, 0.8779, 0.2383]], "relaxed_in": "r²SCAN", "starting_structure": "a calculated one from the Alexandria database"}, "values": {"band_gap_eV": 1.24, "gap_type": "direct", "least_direct_gap_eV": 1.24, "sizes_of_the_largest_moments_within_atomic_spheres_μB": {"Ag": 0.39, "F": 0.16}}, "ground_state": {"method": "r²SCAN", "program": "dft", "energy_above_hull_meV_per_atom": 12, "band_gap_eV": 0.13, "magnetic_order": "antiferromagnetic"}, "run_times": {"this_property": ["HSE06 single point with band energies, 5 runs (44 atoms, 8 k-points, spin-polarised): from 64 s (bands at 3 k-points) to 2.0 min (bands at 6 k-points) on 32 vCPUs (Intel Xeon), summing to 7.4 min."]}}